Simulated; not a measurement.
{"formula": "C8H23AgN2O5", "space_group": "P-1", "property": "effective masses", "method": {"name": "r²SCAN+rVV10 without spin–orbit coupling or phonons, as the bare bands' conductivity masses, averaged over each edge's carriers at 300 K", "program": "The DFT code and BoltzTraP2 26.3.1"}, "notes": ["A carrier's mass is the harmonic mean over directions.", "The distance to the next band is the least at one k-point, among the states within 0.1 eV of the edge.", "A density-of-states mass gives the effective density of states at 300 K, and can lie under the conductivity mass where a band isn't parabolic.", "Coordinates of k are in the reciprocal axes of the conventional cell.", "The remaining notes are on the crystal's structure and ground state.", "r²SCAN+rVV10 puts Cu's and Ag's filled d levels too high, so such a compound's gap is typically 0.6 to 1.1 eV too narrow, and can close."], "caution": "Some of these results are doubtful; see the notes after them.", "structure": {"cell": {"a": 5.906, "b": 9.642, "c": 11.966, "alpha": 105.85, "beta": 97.89, "gamma": 99.66}, "sites": [["Ag", "2i", 0.0554, 0.1899, 0.2537], ["C", "2i", 0.1077, 0.9322, 0.401], ["C", "2i", 0.1362, 0.0365, 0.6216], ["C", "2i", 0.1634, 0.9077, 0.5213], ["C", "2i", 0.2716, 0.5298, 0.4651], ["C", "2i", 0.3913, 0.6657, 0.1126], ["C", "2i", 0.4214, 0.4834, 0.3737], ["C", "2i", 0.4184, 0.6102, 0.5879], ["C", "2i", 0.4522, 0.3057, 0.972], ["O", "2i", 0.1038, 0.853, 0.9725], ["O", "2i", 0.1129, 0.4471, 0.7886], ["O", "2i", 0.234, 0.2863, 0.9401], ["O", "2i", 0.3898, 0.0625, 0.1604], ["O", "2i", 0.4509, 0.7004, 0.9282], ["N", "2i", 0.1756, 1.0025, 0.7346], ["N", "2i", 0.2661, 0.4, 0.2592], ["H", "2i", 0.0274, 0.2019, 0.0035], ["H", "2i", 0.0435, 0.8084, 0.5234], ["H", "2i", 0.1221, 0.8356, 0.3309], ["H", "2i", 0.1385, 0.3819, 0.8368], ["H", "2i", 0.1616, 0.0907, 0.8016], ["H", "2i", 0.1552, 0.4291, 0.4668], ["H", "2i", 0.1554, 0.4632, 0.2361], ["H", "2i", 0.2251, 0.5386, 0.8327], ["H", "2i", 0.1585, 0.5973, 0.436], ["H", "2i", 0.2092, 0.7856, 0.9523], ["H", "2i", 0.2338, 0.027, 0.3958], ["H", "2i", 0.2655, 0.1357, 0.6263], ["H", "2i", 0.2344, 0.5811, 0.0662], ["H", "2i", 0.3405, 0.888, 0.5371], ["H", "2i", 0.2795, 0.9896, 0.0919], ["H", "2i", 0.3415, 0.9864, 0.7557], ["H", "2i", 0.3054, 0.6402, 0.6521], ["H", "2i", 0.3617, 0.3752, 0.1943], ["H", "2i", 0.3337, 0.7676, 0.1508], ["H", "2i", 0.4449, 0.1437, 0.1304], ["H", "2i", 0.4703, 0.286, 0.4117], ["H", "2i", 0.484, 0.6348, 0.184], ["H", "2i", 0.4682, 0.4172, 0.6347]], "relaxed_in": "r²SCAN+rVV10", "starting_structure": "a measured one from the Crystallography Open Database"}, "values": {"electron_mass_mₑ": 3.6, "electron_masses_by_direction_mₑ": {"at 6° from a": 1.6, "at 16° from b": 4.9, "normal to the ab plane": 40}, "electron_density_of_states_mass_mₑ": 3.4, "effective_density_of_conduction_states_at_300_K_per_cm3": 1.6e+20, "conduction_bottom_at": "zone-boundary point k = (0, 0, 0.5)", "distance_to_the_next_conduction_band_eV": 0.31, "hole_mass_mₑ": 16, "hole_masses_by_direction_mₑ": {"at 8° from [111]": 9.3, "at 19° from [11−1]": 18, "at 19° from [1−10]": 49}, "hole_density_of_states_mass_mₑ": 11, "effective_density_of_valence_states_at_300_K_per_cm3": 8.6e+20, "valence_top_at": "zone-boundary point k = (−0.5, 0.5, 0.5)", "distance_to_the_next_valence_band_eV": 0.0}, "ground_state": {"method": "r²SCAN+rVV10", "program": "dft", "energy_above_hull_meV_per_atom": 72, "magnetic_order": "none"}, "notes_on_the_results": {"notes": ["The remaining notes are on the crystal's structure and ground state.", "Its volume ends 8% smaller than in the measured structure from which it began. The calculation leaves out thermal and zero-point expansion."], "on_the_method": {"known_error": "We have no test on bands as narrow as its electrons' and holes', whose masses depend strongly on the functional, and whose real carriers often hop as small polarons."}}, "run_times": {"this_property": ["r²SCAN+rVV10 single point with band energies, 5 runs (78 atoms, 16 k-points): from 14 s (bands at 7 k-points) to 72 s (bands at 320 k-points) on 16 vCPUs (AMD EPYC), summing to 3.7 min.", "BoltzTraP2, band interpolation and Boltzmann transport (78 atoms, 4 bands, 304 irreducible k-points): 4 s on 4 vCPUs (Intel Xeon).", "Together these used 59 vCPU-minutes."]}}